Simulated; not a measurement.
{"defect": "As in place of Ga (an antisite)", "place": "8.1 Å into the In₀.₅Ga₀.₅As from interface 1, the (001) interface of In₀.₅Ga₀.₅As under In₀.₅Al₀.₅As", "stack": "In₀.₅Al₀.₅As on In₀.₅Ga₀.₅As(001)", "series": ["As on the Ga site of In₀.₅Ga₀.₅As in a stack of In₀.₅Al₀.₅As on In₀.₅Ga₀.₅As(001), by its depth at interface 1, the (001) interface of In₀.₅Ga₀.₅As under In₀.₅Al₀.₅As"], "model": "The clean cell has 192 atoms and is 11.8 × 11.8 Å in the plane. It repeats 19 Å of In₀.₅Ga₀.₅As and 16 Å of In₀.₅Al₀.₅As, with no vacuum. The cell is a coherent (001) superlattice of 19 Å of In₀.₅Ga₀.₅As and 16 Å of In₀.₅Al₀.₅As, with InP's r²SCAN lattice constant in the plane (a = 5.907 Å). The In₀.₅Ga₀.₅As is stretched by 0.3%. The In₀.₅Al₀.₅As is stretched by 0.3%. An alloy is ordered, so that each site's four neighbours have their sublattice's mean composition, and its band edges differ somewhat from a random one's. It was built from the ideal lattices, and r²SCAN relaxed its atoms and its period.", "method": "Plane-wave PAW DFT in our DFT code, with waves that fade out about a cutoff of 510 eV and end at 561, the one k-point (¼, ¼, ¼) and 0.01 eV of Gaussian smearing. The meta-GGA r²SCAN and the screened hybrid HSE06 each relaxed all the atoms, at a fixed lattice. The learned potential PET-MAD, which knows no charge, relaxed 46 starts near this site and proposed 16 forms. Rough neutral single points, and then the relaxed states' orbitals, suggested which charges could be stable with the Fermi level between about -0.2 and 1.2 eV on HSE06's scale below. No charge past ±4 was tried, nor past ±2 in a cell that differs from the clean one only by an O atom or an added H. r²SCAN relaxed the likeliest forms, and some that were built by rule, with the charge +2, +1, 0, −1 or −2. In each charge that it held, it also relaxed any new form among the lowest two that another learned potential found from those forms and 32 or more distortions. That search had two rounds, whose starts and forms are counted together, repeats included. The second had more and other distortions, and handed up to twice as many forms to r²SCAN. HSE06 relaxed the lowest of them and further starts, with the charge +2, +1, 0, −1 or −2. Each charge's lowest state was then solved again, in every functional, with a free spin and a search for lower electronic states. A charge counts only if it stays at the defect. Its periodic images are removed by this study's own solution of Komsa and Pasquarello's model, with a Gaussian charge and a fitted dipole between layers of calculated permittivity, lined up at the far atoms. As a check, HSE06 relaxed each state again in a cell of twice the area, without that search. A layer's band edges are calculated apart, in the same functional on a k-mesh, and lined up by the potential at its inner atoms. They are the bulk material's, and lack a thin layer's confinement, though a monolayer's are those of the lone sheet. A crystal's have r²SCAN's shift from spin–orbit coupling, which nothing else has, and a glass's lie in the tails of its bands. No energy has vibrations or temperature.", "known_errors": "Against 10 measured levels of dangling bonds at Si and SiC under SiO₂, HSE06 was 0.58 eV off on average (28% of the gap). That failed our check, as it did no better between like cases than predicting no change. On Si its +1/0 levels were on average 0.31 eV too low (28%), and its 0/−1 levels 0.13 eV too high (12%). On SiC those of a C adatom over a second-layer C, which may not be the measured centre, were 2.01 eV too high (62%). Against 46 measured levels of main-group defects in bulk crystals, placed in the middle of such stacks' channels, HSE06 gave a value for 43, and was 0.13 eV off on average (7% of the gap). That missed our marks, but beat predicting no change between like cases. Against 24 measured levels of transition metals placed likewise, HSE06 was 0.18 eV off on average (13% of the gap). That passed our check. Against 7 measured valence offsets of heterojunctions, HSE06 was 0.12 eV off on average (23% of their size). That missed our marks, but beat predicting no change between like cases. HSE06's isotropic hyperfine couplings were a median of 22% from 9 measured ones. That missed our marks, but beat predicting no change between like cases. This stack's HSE06 barrier for holes from In₀.₅Ga₀.₅As into In₀.₅Al₀.₅As, as a mean over its interfaces, is 0.00 eV (1%) over the median of 2 laboratories' measurements. A 4×4 k-mesh moved r²SCAN's formation energies of seven defects by up to 0.03 eV (about 1%) in a stack on Si that is 12 Å wide, and a Si vacancy's by 0.18 eV (about 5%) in one of 11 Å. The search for forms had one round unless the method says two, and it can miss a lower one, above all in a glass. After one round, a harder search put some charge over 0.1 eV lower in r²SCAN in 18 of 70 random defects, by 0.55 eV on average (19% of those formation energies) and up to 1.3. After two, a third round did so in 8 of 50 others, by 0.47 eV on average (23% of those formation energies) and up to 1.0. A state with fewer than two unpaired electrons had our DFT code's light search for lower electronic states, and its standard one lowered none of 180 such states. In 139 defects, VASP's r²SCAN levels on the same structures differed by 0.02 eV on average (0.8% of the first layer's HSE06 gap).", "conventions": "Edges, levels and orbitals count from each functional's own valence edge of In₀.₅Ga₀.₅As, where that layer comes nearest to the defect. A formation energy has the Fermi level there, and exchanges atoms with grey As and α-Ga. A solid element has its r²SCAN structure, with rVV10 for As, a dense k-mesh, and no spin unless it's Cr, Mn, Fe, Co or Ni. A hybrid's energy for a metal is a doubtful zero, as the program often warned there of an unstable state, and its search lowered Co and Ni by 0.1 to 0.3 eV an atom. Atoms keep their numbers in the clean stack. The near atoms' places count from the defect's centre, with z across the layers. Each is at its periodic image nearest that, so a bond may cross the cell's edge. An IAO charge is an atom's charge in our DFT code's intrinsic atomic orbitals. A distortion includes any shift of whole layers against each other, which so small a cell can exaggerate.", "the_site_in_the_clean_stack_in_HSE06": {"atoms": [{"atom": "Ga61", "bonds_angstrom": ["As 2.488", "As 2.488", "As 2.489", "As 2.489"], "bond_angles_degrees": [107.2, 107.2, 107.3, 108.2, 113.5, 113.5], "iao_charge": 0.11}]}, "band_edges_eV": {"HSE06": {"In₀.₅Ga₀.₅As": {"valence": 0.0, "conduction": 0.51}, "In₀.₅Al₀.₅As": {"valence": -0.22, "conduction": 1.11}}, "HISS": {"In₀.₅Ga₀.₅As": {"valence": 0.0, "conduction": 0.83}, "In₀.₅Al₀.₅As": {"valence": -0.24, "conduction": 1.46}}, "TASK": {"In₀.₅Ga₀.₅As": {"valence": 0.0, "conduction": 0.82}, "In₀.₅Al₀.₅As": {"valence": -0.26, "conduction": 1.62}}, "r²SCAN": {"In₀.₅Ga₀.₅As": {"valence": 0.0, "conduction": 0.19}, "In₀.₅Al₀.₅As": {"valence": -0.22, "conduction": 0.85}}, "G₀W₀ from HSE06, in the bulk crystal, on HSE06's scale, with no like correction to the defect's levels": {"known_error": "G₀W₀'s edges aren't shown to be better than the hybrids'. It has no vertex terms or vibrations, its gap of Si is 1.41 eV, or 26% over the 1.12 measured at room temperature, and a start from r²SCAN made seven crystals' gaps 6 to 15% narrower.", "In₀.₅Ga₀.₅As": {"valence": -0.54, "conduction": 0.13}, "In₀.₅Al₀.₅As": {"valence": -0.81, "conduction": 0.78}}}, "lowest held charges as the Fermi level rises through the gap of In₀.₅Ga₀.₅As": {"HSE06": ["+2", "+1", "0"], "HISS": ["+2", "+1", "0"], "TASK": ["+2", "+1", "0"], "r²SCAN": ["+1"]}, "charge_transition_levels": [{"charges": "+2/+1", "eV": {"HSE06": 0.16, "HISS": 0.31, "TASK": 0.09, "r²SCAN": -0.08}, "against In₀.₅Ga₀.₅As": {"in the gap": ["HSE06", "HISS", "TASK"], "under the valence edge": ["r²SCAN"]}, "in_HSE06": {"both_charges_can_be_the_lowest": true, "mass_weighted_distortion_angstrom_root_u": 2.1, "from the edges of In₀.₅Ga₀.₅As, eV": {"over_valence": 0.16, "under_conduction": 0.36}, "from the edges of In₀.₅Al₀.₅As, eV": {"over_valence": 0.38, "under_conduction": 0.95}, "at the fixed atoms of charge +2": {"vertical_level_eV": 0.33, "relaxation_energy_eV": 0.17}, "at the fixed atoms of charge +1": {"vertical_level_eV": 0.0, "relaxation_energy_eV": 0.16}, "eV in a cell of twice the area": 0.17}}, {"charges": "+1/0", "eV": {"HSE06": 0.44, "HISS": 0.63, "TASK": 0.42, "r²SCAN": 0.22}, "against In₀.₅Ga₀.₅As": {"in the gap": ["HSE06", "HISS", "TASK"], "over the conduction edge": ["r²SCAN"]}, "in_HSE06": {"both_charges_can_be_the_lowest": true, "mass_weighted_distortion_angstrom_root_u": 1.9, "from the edges of In₀.₅Ga₀.₅As, eV": {"over_valence": 0.44, "under_conduction": 0.07}, "from the edges of In₀.₅Al₀.₅As, eV": {"over_valence": 0.67, "under_conduction": 0.67}, "at the fixed atoms of charge +1": {"vertical_level_eV": 0.57, "relaxation_energy_eV": 0.13}, "at the fixed atoms of charge 0": {"vertical_level_eV": 0.32, "relaxation_energy_eV": 0.12}, "eV in a cell of twice the area": 0.48}}], "U = E(q+1) + E(q−1) − 2E(q), in eV, by q": {"+1": {"HSE06": 0.29, "HISS": 0.32, "TASK": 0.32, "r²SCAN": 0.3}, "0": {"r²SCAN": 0.89}}, "charge_states": [{"charge": "+2", "formation_energy_eV": {"HSE06": 1.65, "HISS": 1.54, "r²SCAN": 2.01}, "in_HSE06": {"net_spin_moment_mu_B": 0, "atoms": [{"atom": "As193", "bonds_angstrom": {"As69": 2.488, "As49": 2.488, "As54": 2.488, "As66": 2.489}, "bond_angles_degrees": [107.7, 107.7, 107.8, 107.8, 112.9, 113.0], "iao_charge": 0.33}], "new_bonds_angstrom": {"As49–As193": 2.49, "As54–As193": 2.49, "As66–As193": 2.49, "As69–As193": 2.49}, "largest_move_of_a_host_atom_angstrom": {"within 5 Å": 0.08, "beyond": 0.04}, "localised_orbitals": [{"eV": 0.3, "spin": "both", "filling": 0.0, "share_on_the_near_atoms": 0.71, "largest_shares": {"As49": 0.12, "As54": 0.12, "As193": 0.11, "As66": 0.1}}], "included_correction_for_periodic_images_eV": 0.11, "near_atoms_angstrom": {"As193": [0.0, 0.0, 0.01], "As49": [-1.37, 1.47, -1.45], "As54": [1.37, -1.47, -1.45], "As69": [1.38, 1.46, 1.48], "As66": [-1.38, -1.47, 1.48], "In43": [2.98, 0.06, -2.95], "Ga45": [0.07, 2.97, -2.96], "In41": [-2.98, -0.06, -2.95], "Ga46": [-0.07, -2.97, -2.96], "Ga77": [-0.06, 2.97, 2.97], "In57": [-2.98, 2.97, 0.07], "Ga78": [0.06, -2.98, 2.97], "In60": [2.98, -2.97, 0.07], "In59": [2.98, 2.97, -0.03], "In58": [-2.98, -2.98, -0.03], "In75": [2.98, -0.06, 3.0], "In73": [-2.98, 0.05, 3.0]}}, "change of HSE06's formation energy in a cell of twice the area, eV": 0.0}, {"charge": "+1", "formation_energy_eV": {"HSE06": 1.81, "HISS": 1.85, "r²SCAN": 1.93}, "in_HSE06": {"net_spin_moment_mu_B": 1, "atoms": [{"atom": "As193", "bonds_angstrom": {"As66": 2.545, "As69": 2.546, "As49": 2.576, "As54": 2.577}, "bond_angles_degrees": [106.4, 107.1, 107.2, 108.8, 113.7, 113.8], "iao_charge": 0.25}], "new_bonds_angstrom": {"As49–As193": 2.58, "As54–As193": 2.58, "As66–As193": 2.55, "As69–As193": 2.55}, "largest_move_of_a_host_atom_angstrom": {"within 5 Å": 0.09, "beyond": 0.03}, "hirshfeld_spins": {"As54": 0.16, "As49": 0.16, "As69": 0.12, "As66": 0.12}, "hyperfine_couplings_MHz": [{"atom": "As193", "isotope": "As-75", "isotropic": 2591.0, "principal_values": [2580.7, 2593.7, 2598.6]}, {"atom": "As54", "isotope": "As-75", "isotropic": 237.9, "principal_values": [179.9, 181.7, 352.0]}, {"atom": "As49", "isotope": "As-75", "isotropic": 236.1, "principal_values": [178.4, 180.2, 349.6]}, {"atom": "As69", "isotope": "As-75", "isotropic": 112.8, "principal_values": [68.5, 70.5, 199.5]}], "localised_orbitals": [{"eV": 0.01, "spin": "up", "filling": 1.0, "share_on_the_near_atoms": 0.71, "largest_shares": {"As54": 0.14, "As49": 0.14, "As193": 0.1, "As69": 0.1}}, {"eV": 0.56, "spin": "down", "filling": 0.0, "share_on_the_near_atoms": 0.7, "largest_shares": {"As54": 0.13, "As49": 0.13, "As69": 0.1, "As193": 0.1}}], "included_correction_for_periodic_images_eV": 0.03, "near_atoms_angstrom": {"As193": [0.0, 0.0, 0.01], "As69": [1.38, 1.5, 1.53], "As66": [-1.39, -1.5, 1.53], "As49": [-1.42, 1.54, -1.5], "As54": [1.41, -1.55, -1.5], "In43": [2.97, 0.02, -2.94], "In41": [-2.97, -0.02, -2.94], "In59": [2.96, 2.97, -0.01], "In58": [-2.97, -2.97, -0.01], "Ga45": [0.02, 2.98, -2.97], "Ga46": [-0.03, -2.99, -2.97], "Ga77": [-0.04, 2.98, 2.98], "Ga78": [0.04, -2.98, 2.98], "In75": [2.97, -0.04, 2.99], "In73": [-2.98, 0.04, 2.99], "In60": [2.98, -2.99, 0.05], "In57": [-2.99, 2.98, 0.05]}}, "change of HSE06's formation energy in a cell of twice the area, eV": 0.01}, {"charge": "0", "formation_energy_eV": {"HSE06": 2.25, "HISS": 2.48, "r²SCAN": 2.14}, "in_HSE06": {"net_spin_moment_mu_B": 0, "atoms": [{"atom": "As193", "bonds_angstrom": {"As66": 2.587, "As69": 2.588, "As49": 2.639, "As54": 2.64}, "bond_angles_degrees": [105.1, 106.5, 106.6, 109.4, 114.6, 114.8], "iao_charge": 0.21}], "new_bonds_angstrom": {"As49–As193": 2.64, "As54–As193": 2.64, "As66–As193": 2.59, "As69–As193": 2.59}, "largest_move_of_a_host_atom_angstrom": {"within 5 Å": 0.16, "beyond": 0.06}, "localised_orbitals": [{"eV": 0.34, "spin": "both", "filling": 1.0, "share_on_the_near_atoms": 0.71, "largest_shares": {"As49": 0.14, "As54": 0.14, "As69": 0.1, "As66": 0.1}}], "included_correction_for_periodic_images_eV": 0.0, "near_atoms_angstrom": {"As193": [0.0, 0.0, 0.0], "As66": [-1.38, -1.52, 1.57], "As69": [1.38, 1.52, 1.58], "As49": [-1.44, 1.6, -1.52], "As54": [1.44, -1.61, -1.52], "In43": [2.96, -0.02, -2.93], "In41": [-2.96, 0.01, -2.93], "In59": [2.95, 2.95, 0.02], "In58": [-2.95, -2.95, 0.02], "In75": [2.97, -0.02, 2.99], "In73": [-2.97, 0.02, 2.98], "Ga45": [-0.01, 3.0, -2.98], "In57": [-2.99, 2.99, 0.03], "In60": [2.99, -3.0, 0.03], "Ga46": [0.01, -3.0, -2.98], "Ga78": [0.02, -3.0, 2.99], "Ga77": [-0.02, 3.0, 2.99]}}, "change of HSE06's formation energy in a cell of twice the area, eV": 0.05, "higher_forms_without_the_electronic_search": {"r²SCAN": [{"eV_higher": 0.4, "net_spin_moment_mu_B": 0, "new_bonds_angstrom": {"As49–As193": 2.51, "As54–As193": 2.46, "As66–As193": 2.49}}]}}], "HSE06's levels beyond that range, without the electronic search, eV": {"0/−1": 1.36, "0/−2": 1.41}, "agreement_of_the_functionals": {"formation_energies_of_one_sign": "3 of 3"}, "run_times": ["r²SCAN relaxation in our DFT code (192 atoms): 98 s on 16 vCPUs (AMD EPYC).", "search of the defect's forms with the learned potential PET-MAD, 2 runs (192 atoms): 76 to 111 s each on 16 vCPUs (AMD EPYC, Intel Xeon).", "r²SCAN single point with a search for lower states in our DFT code (192 atoms): 137 s on 32 vCPUs (AMD EPYC).", "r²SCAN rough single points on the proposed forms in our DFT code, 4 runs (192 atoms): 269 to 352 s each on 16 vCPUs (AMD EPYC 9755, Intel Xeon 6975P-C).", "r²SCAN relaxation in our DFT code, 28 runs (192 atoms): 13 to 37 s each on one H100.", "relaxations with a learned potential, and not DFT, 10 runs (192 atoms): 4 to 16 s each on one shared H100.", "r²SCAN single point with a search for lower states in our DFT code, 5 runs (192 atoms): 16 to 21 s each on one H100.", "HSE06 relaxation in our DFT code (192 atoms): 211 s on 32 vCPUs (AMD EPYC).", "HSE06 single point with a search for lower states in our DFT code (192 atoms): 59 s on one H200.", "HSE06 relaxation in our DFT code, 9 runs (192 to 384 atoms): 21 to 147 s each on one H100.", "HSE06 single point with a search for lower states in our DFT code, 7 runs (192 atoms): 62 to 76 s each on one H100.", "HISS single point with a search for lower states in our DFT code, 4 runs (192 atoms): 80 to 88 s each on one H100.", "TASK single point with a search for lower states in our DFT code, 3 runs (192 atoms): 19 to 23 s each on one H100.", "TASK single point with a search for lower states in our DFT code (192 atoms): 144 s on 32 vCPUs (AMD EPYC)."]}